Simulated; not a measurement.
{"formula": "MgIrF6", "space_group": "R-3", "property": "refractive index and optical absorption", "method": {"name": "r²SCAN by independent particles, moved to HSE06's gap, without excitons, local fields, phonons or spin–orbit coupling", "program": "dft", "known_error": "We have no test on magnets, and in our tests on 54 other crystals with direct gaps over 1.2 eV, it missed the refractive index measured below the gap by 3% on average."}, "notes": ["Spin–orbit coupling, which is left out, may change the gap and this spectrum.", "The onsets share the error of HSE06's gap. In our one test on a magnet of a 4d or 5d metal HSE06's gap was about 2 eV wider than the measured one, and in 44 magnetic insulators of 3d metals it missed by 0.7 eV on average.", "Coordinates of k are in the reciprocal axes of the conventional cell.", "The remaining notes are on the crystal's structure and ground state.", "With spin–orbit coupling a gap in r²SCAN is usually too narrow, so it needn't be nearer the real one than the gap without.", "The magnetic orders were compared without spin–orbit coupling, which is strong on Ir, and can change which is lowest.", "r²SCAN can choose the wrong magnetic order, or give one to a crystal that really has none."], "caution": "Some of these results are doubtful; see the notes after them.", "values": {"refractive_index_at_long_wavelengths": 1.64, "electronic_permittivity": 2.68, "refractive_index_at_589_nm": 1.85, "refractive_index_at_589_nm_by_polarisation": {"across c": 1.75, "along c": 2.03}, "birefringence_at_long_wavelengths": 0.038, "birefringence_at_589_nm": 0.279, "abbe_number": null, "onset_of_direct_absorption_at_1_per_μm_eV": 2.19, "onset_above_band_gap_eV": 0.08, "onset_of_direct_absorption_at_10_per_μm_eV": 2.21, "direct_absorption_at_589_nm_per_μm": 0, "efficiency_of_an_ideal_solar_cell_0.5_μm_thick_by_direct_absorption_percent": 6.3}, "structure": {"cell": {"a": 5.025, "c": 13.673}, "sites": [["Mg", "3a", 0, 0, 0], ["Ir", "3b", 0, 0, 0.5], ["F", "18f", 0.0059, 0.3696, 0.2498]], "relaxed_in": "r²SCAN", "starting_structure": "a calculated one, made by putting other elements into a structure from the Materials Project or the Crystallography Open Database and relaxing it with the learned potential PET-OMat"}, "ground_state": {"method": "r²SCAN", "program": "dft", "energy_above_hull_meV_per_atom": 0, "magnetic_order": "ferromagnetic", "kind_of_order_is_decided_in_this_method": false}, "notes_on_the_results": {"notes": ["Every transition is moved up by 1.61 eV, which makes the least direct gap 2.19 eV, as in HSE06. The band gap in HSE06 is 2.11 eV, and without phonons nothing is absorbed between the two.", "The transition across r²SCAN's least direct gap, at the zone-boundary point k = (0.5, 0, 0.5), is forbidden or nearly so: its Kane energy 2|p|²/m is under 0.01 eV. No transition at that point up to 3.0 eV higher has a mean Kane energy of 1 eV. But absorption is strong just above that gap, so the transition across the least direct gap doesn't describe the edge.", "Up to 9 eV, the mean ε₂, smoothed, has peaks of 1.2 at 2.3 eV, 2.5 at 5.7 eV and 3.0 at 8.8 eV.", "The mean index doesn't rise from 656 nm to 486, where it is 1.72 and 1.50, so it has no Abbe number.", "Sunlight (AM1.5G) offers 12.3 mA/cm² above the band gap of 2.11 eV, of which a film 500 nm thick on a mirror, with no reflection at its front, absorbs 3.9 by direct transitions. With only the radiative loss of a perfect absorber with that gap, a film's efficiency would be 6.3%. That is as uncertain as the absorption near the edge.", "The shift exceeds the gap that it corrects, so the strength of the absorption near the edge is uncertain. Where that absorption is strong, the index is uncertain too, even at long wavelengths. In a magnet one shift for all transitions is crude, and those within an ion's own shell, which colour many such crystals, are missing. If p, d or f levels of Ir form a band edge, spin–orbit coupling mixes them, which can brighten a weak or forbidden transition, though not one that parity forbids.", "The remaining notes are on the crystal's structure and ground state.", "The magnetic order is undecided, since the lowest states are too close to rank with confidence.", "The gap depends on the order: in r²SCAN and on the same k-points, another state, with opposed spins and no net moment, has a gap that is 0.06 eV wider.", "Without a U, the gap in r²SCAN of a compound with moments on an open d shell can be several times too narrow.", "Spin–orbit coupling takes the ground state's largest spin moment from 0.52 to 0.31 μB."]}, "run_times": {"this_property": ["HSE06 single point with band energies (8 atoms, 4×4×4 k-mesh, bands at 2 k-points, spin-polarised): 20 s on 16 vCPUs (AMD EPYC).", "r²SCAN single point with independent-particle optics, 2 runs (8 atoms, 8×8×8 k-mesh, spin-polarised): 35 s (1 k-point for the optics, 16 empty bands) and 10 min (28 empty bands) on 4 vCPUs (AMD EPYC).", "Together these used 48 vCPU-minutes."]}}